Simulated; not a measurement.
{"formula": "Rb3Bi(PO4)2", "space_group": "P-3m1", "property": "relaxed structure and formation energy", "method": {"name": "r²SCAN", "program": "dft", "known_error": "On oxides and halides in our tests, it missed measured formation enthalpies by 0.07 eV per atom and volumes by 1% on average. Its competing phases and elements may have used any of our builds. Put on one zero, their energies agreed within 0.13 meV per atom in nine of ten, but about one magnetic run in fifty ended in another state."}, "notes": ["The values with spin–orbit coupling rest on a further run, with no atom moved. All the others leave it out. In our tests on four compounds of Pb, formation energies lay 0.12 eV per atom below measured enthalpies on average without the coupling, and 0.03 below with it.", "The hull is built from a list of measured and predicted phases of these elements, in the same method. Most of those were relaxed by a learned potential and then loosely by DFT, which in a few left the potential's cell as it was.", "Without spin–orbit coupling, which lowers free atoms of Tl, Pb, Bi and Po, the cohesive energy is too high.", "A label such as Rb1 counts that element's sites, in the structure's order.", "The formation energy is relative to bcc Rb, rhombohedral Bi, black P (measured enthalpies usually start from red P or else from white P, which lies higher) and O₂ molecules.", "Our list of phases has no other structure of this formula, so none was compared.", "With spin–orbit coupling a gap in r²SCAN is usually too narrow, so it needn't be nearer the real one than the gap without."], "structure": {"cell": {"a": 5.776, "c": 8.163}, "sites": [["Rb", "1a", 0, 0, 0], ["Rb", "2d", "1/3", "2/3", 0.2529], ["Bi", "1b", 0, 0, 0.5], ["P", "2d", "1/3", "2/3", 0.737], ["O", "2d", "1/3", "2/3", 0.922], ["O", "6i", 0.187, 0.813, 0.6716]], "relaxed_in": "r²SCAN", "before_relaxation": {"source": "a calculated one from the Alexandria database", "space_group": "P-3m1", "cell": {"a": 5.81, "c": 8.392}, "sites": [["Rb", "1a", 0, 0, 0], ["Rb", "2d", "1/3", "2/3", 0.2416], ["Bi", "1b", 0, 0, 0.5], ["P", "2d", "1/3", "2/3", 0.7335], ["O", "2d", "1/3", "2/3", 0.9155], ["O", "6i", 0.1862, 0.8138, 0.6709]]}}, "values": {"formation_energy_eV_per_atom": -2.259, "energy_above_hull_meV_per_atom": 10, "cohesive_energy_eV_per_atom": 4.69, "band_gap_eV": 4.36, "gap_is_direct": false, "least_direct_gap_eV": 4.52, "density_g_per_cm3": 4.61, "volume_Å3_per_atom": 16.85, "magnetic_order": "none", "formation_energy_with_spin_orbit_eV_per_atom": -2.217, "band_gap_with_spin_orbit_eV": 3.42, "least_direct_gap_with_spin_orbit_eV": 3.58, "dimensions_of_bonding": 3, "is_polar": false, "nearest_neighbours_Å": {"P–O": 1.51, "Bi–O": 2.34, "Rb–O": 2.7}, "neighbours": {"Rb1": "12 O (6 at 3.27 and 6 at 3.40 Å)", "Rb2": "7 O (1 at 2.70 and 6 at 2.96 Å) [6 more O at 3.63 to 3.72 Å]", "Bi": "6 O at 2.34 Å [BiO₆ octahedron]", "P": "4 O (1 at 1.51 and 3 at 1.56 Å)", "O1": "1 P at 1.51 Å and 4 Rb (1 at 2.70 and 3 at 3.40 Å)", "O2": "1 P at 1.56 Å, 1 Bi at 2.34 Å (P–O–Bi 163°) and 3 Rb (2 at 2.96 and 1 at 3.27 Å)"}, "shortest_distances_of_other_pairs_Å": {"Rb–Bi": 3.9, "Rb–Rb": 3.92}, "lowest_mixture_of_other_formulas": [{"formula": "Rb3Bi2(PO4)3", "space_group": "C2/c", "share_of_atoms": 0.714, "formation_energy_eV_per_atom": -2.234, "structure_is_by_analogy": true}, {"formula": "Rb3PO4", "space_group": "Pnma", "share_of_atoms": 0.286, "formation_energy_eV_per_atom": -2.357, "structure_is_from": "the Materials Project"}], "energy_above_that_mixture_meV_per_atom": 10}, "notes_on_the_results": {"notes": ["DFT reaches this structure both by itself and after a learned potential has taken the relaxation's first steps. No distortion of lower symmetry was looked for, except any that an order of spins or orbitals brings, so the crystal may be unstable against one.", "Through its 6 O, Bi shares corners with 6 P. Through its 4 O, P shares corners with 3 Bi. That count leaves out Rb.", "The relaxed crystal is itself among the listed phases, one from Alexandria.", "No moments survive from a start with parallel spins.", "The band gap is indirect, from H to A. The least direct gap lies at A.", "Without spin–orbit coupling, a wide gap in r²SCAN of an oxide of Bi is typically within about 10% of the measured edge of absorption."]}, "run_times": {"relaxation_and_ground_state": ["The learned potential PET-MAD, first guess at the structure, which DFT may not use (14 atoms): 17 s on 4 vCPUs (AMD EPYC).", "r²SCAN single point, 4 runs (14 atoms): from 8 s (36 k-points) to 18 s (240 k-points) on 4 vCPUs, summing to 61 s.", "r²SCAN relaxation, 2 runs (14 atoms, 6 steps): 19 s (36 k-points) and 22 s (48 k-points) on 4 vCPUs (Intel Xeon).", "r²SCAN single point with band energies, 3 runs (14 atoms, 48 k-points): from 10 s (bands at 6 k-points) to 19 s (bands at 47 k-points) on 4 vCPUs, summing to 42 s.", "r²SCAN+SOC single point with band energies, 2 runs (14 atoms, 36 k-points): 6 s (bands at 9 k-points) and 7 s (with a search for the band edges over many further k-points) on 16 vCPUs (AMD EPYC).", "Together these used 14 vCPU-minutes."]}}